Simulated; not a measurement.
{"formula": "Sr2La2CuMnO8", "space_group": "C2/m", "property": "magnetic ground state among collinear orders", "method": {"name": "r²SCAN+U (U = 1.7 eV on Mn)", "program": "dft", "known_error": "On oxides and halides with a U in our tests, it told rightly whether a magnet has a net moment or is an antiferromagnet in 158 of 184, missed measured ordered moments by 0.3 μB on average, and gave an order to 10 of 11 that really have none. Its competing phases and elements may have used any of our builds. Put on one zero, their energies agreed within 0.13 meV per atom in nine of ten, but about one magnetic run in fifty ended in another state."}, "notes": ["The moments are spins alone, and a site's is that within a sphere whose radius is about 0.4 of its atom's shortest bond.", "A label such as O1 counts that element's sites, in the structure's order.", "r²SCAN binds monovalent Cu in oxides too weakly against divalent Cu and the metal, by about 0.1 eV for each Cu atom in our test against measurement. So it makes Cu₂O unstable against CuO and Cu, though the real one is stable."], "caution": "Some of these results are doubtful; see the notes after them.", "structure": {"cell": {"a": 13.447, "b": 3.78, "c": 15.25, "beta": 106.92}, "sites": [["Sr", "4i", 0.3525, 0, 0.2168], ["Sr", "4i", 0.3579, 0, 0.9637], ["La", "4i", 0.3601, 0, 0.4638], ["La", "4i", 0.3654, 0, 0.7112], ["Cu", "4i", 0.0057, 0, 0.6269], ["Mn", "4i", 0.005, 0, 0.8758], ["O", "2a", 0, 0, 0], ["O", "2c", 0, 0, 0.5], ["O", "4i", 0.004, 0, 0.753], ["O", "4i", 0.1514, 0, 0.1695], ["O", "4i", 0.1566, 0, 0.915], ["O", "4i", 0.1797, 0, 0.4205], ["O", "4i", 0.1871, 0, 0.6644], ["O", "4i", 0.5014, 0, 0.8746], ["O", "4i", 0.4984, 0, 0.3754]], "relaxed_in": "r²SCAN+U (U = 1.7 eV on Mn)", "starting_structure": "a calculated one from the Alexandria database"}, "values": {"magnetic_order": "antiferromagnetic", "kind_of_order_is_decided_in_this_method": true, "net_moment_μB_per_formula_unit": 0.0, "site_moments_μB": {"Cu": [0.45, -0.45], "Mn": [2.66, -2.66], "O1": [0.05, -0.05], "O4": [0.03, -0.03]}, "list_of_orders": [{"order": "the ground state's order (spins opposed in all of the Mn–Mn pairs at 3.81 Å, none at 3.82 Å, half at 6.82 Å and all at 11.41 Å)", "energy_meV_per_magnetic_atom": -30}, {"order": "spins opposed in all of the Mn–Mn pairs at 3.81 Å, all at 3.82 Å, half at 6.82 Å and all at 11.41 Å", "energy_meV_per_magnetic_atom": -19.3}, {"order": "parallel spins (0.2 μB on Cu)", "energy_meV_per_magnetic_atom": 0}, {"order": "spins opposed in none of the Mn–Mn pairs at 3.81 Å, none at 3.82 Å, all at 6.82 Å and none at 11.41 Å (0.2 μB on Cu)", "energy_meV_per_magnetic_atom": 0.6}]}, "ground_state": {"method": "r²SCAN+U", "program": "dft", "energy_above_hull_meV_per_atom": 7}, "notes_on_the_results": {"notes": ["By their coarse meshes of k-points, the list's energies can be several meV off.", "Spins are opposed in all of the Mn–Mn pairs at 3.78 Å and in none at 3.83 Å. The spins form (1 1 −1) layers 0.9 to 2.7 Å apart, two up and two down. The pairs that O bridges at over 140° are Cu–O–Cu at 3.78 Å (177°) and 3.83 Å (180°), all opposed; Mn–O–Mn at 3.78 Å (177°) and 3.83 Å (180°), 2/3 opposed; and Cu–O–Mn at 3.80 Å (179°), all parallel.", "This is the lowest state found from 27 collinear starts. The list's distances and energies, per Mn, are from rougher runs with fewer k-points, on the structure relaxed from parallel spins. With the two compared states relaxed and with the full k-points, this state lies 56 meV per Mn below parallel spins. The list leaves out further states, from +9.6 up. In the list, the states at −30, 0 and +0.6 are metals.", "The electrons with a U may settle in several states, and this is the lowest that a search found in this cell.", "The crystal has moments on Cu, which has no U, and in our tests on such compounds the gap in r²SCAN+U was typically a third of HSE06's."]}}